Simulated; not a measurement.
{"formula": "Mg2AuGa3", "space_group": "Pmm2", "property": "Mössbauer parameters", "of": {"nucleus": "197Au"}, "method": {"name": "r²SCAN", "program": "dft", "known_error": "Those of linear gold(I) were 11 to 38% too small, and those of square-planar gold(III) up to 1.9 mm/s off, most of all where the measured one is near zero."}, "notes": ["Spin–orbit coupling is left out, which can move the gradients at and beside Au. In our tests it moved some heavy elements' by next to nothing, and Bi's in Bi₂Se₃ by over half.", "The line was fitted to shifts from −1.47 to +2.45 mm/s, so one outside that range may be further off."], "values": {"sites": {"Au": {"isomer_shift_mm_per_s": null, "quadrupole_splitting_mm_per_s": 2.94, "Vzz_1e21_V_per_m2": 27.6, "asymmetry": 0.16, "Vzz_axis": "along a"}}}, "structure": {"cell": {"a": 3.31, "b": 4.424, "c": 7.48}, "sites": [["Mg", "1a", 0, 0, 0], ["Mg", "1b", 0, 0.5, 0.4667], ["Au", "1c", 0.5, 0, 0.3172], ["Ga", "1c", 0.5, 0, 0.6567], ["Ga", "1d", 0.5, 0.5, 0.1438], ["Ga", "1d", 0.5, 0.5, 0.8123]], "relaxed_in": "r²SCAN", "starting_structure": "a calculated one from the Alexandria database"}, "ground_state": {"method": "r²SCAN", "program": "dft", "energy_above_hull_meV_per_atom": 46, "magnetic_order": "none"}, "notes_on_the_results": {"notes": ["The parameters are for atoms at rest. Velocities are for the γ ray of 77.3 keV. The splitting has the sign of eQVzz, for the ground level's tabulated quadrupole moment Q of +547 mb (Stone, IAEA, INDC(NDS)-0833, 2021).", "At Au the isomer shift comes out as +4.07 mm/s.", "By Löwdin's projections in the DFT code, Au's d orbitals hold 9.68 electrons, and dxy + dx²−y² − (dxz + dyz)/2 − dz² is −0.10, with z along the axis of Vzz. These counts move charge from anions to cations, so they compare only between sites with like neighbours, and to about 0.03 electron. A positive imbalance makes Vzz more positive, but uneven p orbitals, which aren't counted, often outweigh it.", "The isomer shift is against a source in Pt, from the density at the nucleus by a straight line that is fitted to the measured shifts of 12 sites. It misses those by nearly a fifth of their range, so the shift isn't given as a value."]}, "run_times": {"this_property": ["r²SCAN single point with electric field gradients (6 atoms, 3,536 k-points): 2.0 min on 4 vCPUs (Intel Xeon).", "r²SCAN single point with electric field gradients on a coarser k-mesh as a check (6 atoms, 1,716 k-points): 49 s on 4 vCPUs (Intel Xeon).", "r²SCAN single point (6 atoms, 800 k-points): 44 s on 4 vCPUs (AMD EPYC).", "Together these used 14 vCPU-minutes."]}}